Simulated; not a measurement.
{"formula": "SrZrO3", "space_group": "C2/m", "property": "Bader charges", "method": {"name": "r²SCAN, with Bader's analysis of the density", "program": "our DFT code", "known_error": "In our tests on over 100 crystals, our DFT code's and VASP's mean charges of an element differed by 0.01 e in the median, and by about 0.3 e at most, in perchlorates, where our DFT code's match a calculation with all the electrons."}, "notes": ["A Bader charge is not an oxidation state: in a salt it's usually smaller, and in an alloy it also counts how the atoms share the space.", "Our own script averages the atoms' charges, and gives any maximum of the density on a bond between two like atoms of a non-metal or metalloid to those atoms.", "The remaining notes are on the crystal's structure and ground state.", "The gap in r²SCAN is typically 20 to 30% too narrow, by our tests."], "structure": {"cell": {"a": 11.801, "b": 3.872, "c": 6.754, "beta": 96.29}, "sites": [["Sr", "4i", 0.1311, 0, 0.3748], ["Zr", "4i", 0.3726, 0, 0.0909], ["O", "4i", 0.1734, 0, 0.9927], ["O", "4i", 0.3353, 0, 0.3737], ["O", "4i", 0.4569, 0, 0.8128]], "relaxed_in": "r²SCAN", "starting_structure": "a calculated one from the Alexandria database"}, "values": {"mean_charges_e": {"Sr": 1.6, "Zr": 2.62, "O": -1.41}, "mean_basin_volumes_Å3": {"Sr": 17.9, "Zr": 10.7, "O": 16.0}}, "ground_state": {"method": "r²SCAN", "program": "our DFT code", "energy_above_hull_meV_per_atom": 109, "magnetic_order": "none"}, "notes_on_the_results": {"notes": ["The remaining notes are on the crystal's structure and ground state.", "The crystal lies 109 meV per atom above another structure of this formula, a measured one (COD 1528398) in space group Pnma."]}, "run_times": {"this_property": ["Our DFT code, r²SCAN single point with Bader charges (10 atoms, 288 k-points): 26 s on 4 vCPUs (Intel Xeon)."]}}